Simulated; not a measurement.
{"formula": "ZnFeTi(PO4)3", "space_group": "R3c", "property": "altermagnetism and spin splitting", "method": {"name": "r²SCAN+U (U = 2.5 eV on Fe and 1.4 eV on Ti)", "program": "dft", "known_error": "Its classing of a given order agreed with a second analysis for all 137 antiferromagnets in our tests, and r²SCAN overstated the largest splitting by 40% in the one metal that we set against photoemission (Yang et al., arXiv:2405.12575)."}, "notes": ["In the calculated order, spins are opposed in all of the Fe–Fe pairs at 6.01 Å and in none at 8.44 Å. The real crystal's pattern can be another.", "The remaining notes are on the crystal's structure and ground state.", "In our tests on oxides, the gap in r²SCAN with a U missed measured ones by 0.5 eV on average, and was about as often too wide as too narrow.", "r²SCAN+U can choose the wrong magnetic order, or give one to a crystal that really has none."], "values": {"is_altermagnet": true, "largest_spin_moment_within_a_sphere_μB": 4.0, "wave_type": "g", "mean_splitting_in_the_top_1_eV_of_filled_states_eV": 0.009, "mean_splitting_in_the_bottom_1_eV_of_empty_states_eV": 0.004, "largest_splitting_in_those_filled_states_eV": 0.086, "is_clearly_below_other_sorts_of_order": true, "best_other_order_less_best_altermagnet_meV_per_magnetic_atom": 5.7}, "structure": {"cell": {"a": 8.553, "c": 20.529}, "sites": [["Zn", "6a", 0, 0, -0.0002], ["Fe", "6a", 0, 0, 0.1417], ["Ti", "6a", 0, 0, 0.3533], ["P", "18b", 0.0386, 0.3708, 0.4131], ["O", "18b", 0.0029, 0.1912, 0.8076], ["O", "18b", 0.0179, 0.1811, 0.4222], ["O", "18b", 0.1437, 0.4635, 0.3527], ["O", "18b", 0.1664, 0.4828, 0.7396]], "relaxed_in": "r²SCAN+U (U = 2.5 eV on Fe and 1.4 eV on Ti)", "starting_structure": "a calculated one from the Materials Project"}, "ground_state": {"method": "r²SCAN+U", "program": "dft", "energy_above_hull_meV_per_atom": 9, "magnetic_order": "antiferromagnetic"}, "notes_on_the_results": {"notes": ["It is an altermagnet, of g-wave type. No translation or inversion takes one spin's atoms to the other's, but a glide reflection does. So the two spins' bands are split, with a sign that changes across four surfaces through Γ. Of the orders that were searched, the best that isn't an altermagnet lies 5.7 meV per Fe higher. That compares the best order of each sort on the structure and k-points of the search's rougher runs, and so leaves out what each gains by relaxing. An order that alternates from cell to cell is no altermagnet. For each of the 3 distinct ways to double the cell, the one that is most like this order was also run, with no atom moved from this order's own relaxed structure. The lowest of those, which alternates across the (012) planes, lies 5.7 meV per Fe higher. The energy that is given for the best other order counts the lowest of the doubled cells too.", "The splittings leave out spin–orbit coupling, and are between each band and the same band of the other spin at its k-point. A mean splitting is over a mesh of 251 k-points that is skewed to keep off the planes where symmetry allows no splitting. The largest splitting found in the top 1 eV of the filled states is 0.086 eV, between −1.01 and −0.92 eV from the valence top, at a point near k = (0.31, 0.17, 1.21). Bands are paired in order of energy, which understates a splitting where they cross. Here k is in the reciprocal axes of the conventional cell."]}, "run_times": {"this_property": ["r²SCAN+U single point with band energies (36 atoms, 108 k-points, bands at 125 k-points, spin-polarised): 2.4 min on 16 vCPUs (AMD EPYC).", "r²SCAN+U single point, 4 runs (spin-polarised): from 23 s (36 atoms, 4×4×4 k-mesh) to 95 s (72 atoms, 32 k-points) on 16 vCPUs (AMD EPYC), summing to 4.0 min.", "Together these used 1.7 vCPU-hours."]}}